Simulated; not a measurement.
{"formula": "Nb5MoSb2", "space_group": "P-4m2", "property": "optical response and colour of a metal", "method": {"name": "r²SCAN", "program": "dft", "known_error": "In our tests on 21 metals, its reflectance near 633 nm missed the measured one by 4 percentage points in the median, but by 19 to 28 in copper, TiN and AuAl₂, and in an earlier test by 38 in VN."}, "notes": ["The spectrum is that of independent particles, without local fields or spin–orbit coupling. The free electrons' damping isn't calculated, but taken as 0.1 eV. The transitions between bands are smeared by 0.1 eV, and their lifetimes, which would smooth peaks and dips, are left out.", "A reflectance is a flat surface's at normal incidence, and the colour is that of its mirror reflection in daylight. They and ε are means over polarisations. The film is free-standing and has that mean ε, and the sunlight is AM1.5G. The sphere is far smaller than the wavelength, and a value for a range is a mean over photon energy.", "The lowest plasmon is taken as the first energy at which ε₁ rises through zero with an ε₂ under 2, or under 5 if that zero is sharp. The strongest peak of energy loss can lie far higher. Over 8 eV ε₁ often grazes zero, so the plasmon can be many eV wide, and another zero could have counted. Its energy hasn't been tested against measurement."], "structure": {"cell": {"a": 5.245, "c": 5.24}, "sites": [["Nb", "1a", 0, 0, 0], ["Nb", "4k", 0.2497, 0.5, 0.2504], ["Mo", "1d", 0, 0, 0.5], ["Sb", "2g", 0, 0.5, 0.7498]], "relaxed_in": "r²SCAN", "starting_structure": "a guess, made by putting other elements into another crystal's structure, and relaxing or resizing it with learned potentials"}, "values": {"unscreened_plasma_energy_of_free_electrons_eV": 3.26, "least_unscreened_plasma_energy_over_polarisations_eV": 3.13, "polarisation_of_plasmon_and_onset": "along c", "lowest_plasmon_eV": 20.41, "interband_onset_eV": null, "reflectance_percent": {"450 nm": 56, "550 nm": 60, "633 nm": 59, "650 nm": 59}, "permittivity_at_633_nm": {"ε1": 5.7, "ε2": 33}, "interband_ε2": {"0.5 eV": 55, "0.75 eV": 52, "1 eV": 44, "1.25 eV": 42, "1.5 eV": 37, "2 eV": 32, "3 eV": 24, "5 eV": 10}, "colour_CIELAB": {"L*": 82, "a*": -2, "b*": 3, "C*": 4}, "sunlight_absorbed_by_an_opaque_piece_percent": 39, "daylight_through_a_10_nm_film_percent": 13, "width_of_hyperbolic_range_eV": 0.0, "absorption_of_a_small_sphere_in_water_um2_per_um3": {"400 to 700 nm": 9.4, "700 to 1350 nm": 3.3}, "mean_interband_ε2_from_800_to_2500_nm": 46}, "ground_state": {"method": "r²SCAN", "program": "dft", "energy_above_hull_meV_per_atom": 0, "magnetic_order": "none"}, "notes_on_the_results": {"notes": ["The free electrons' plasma energy is 3.26 eV (3.1 across c and 3.5 along c). The plasmon is given for light polarised along c, where the crystal conducts best. That polarisation's ε₁ first rises through zero at 0.52 eV, but with an ε₂ of 51 that is too damped to count as a plasmon. The lowest zero that is sharp, or has little loss, is the plasmon at 20.41 eV.", "Up to 8 eV, the mean ε₂ of the transitions between bands has a local peak of 10 at 6.5 eV. For light polarised along c, the ε₂ of the transitions between bands is already over 1 at 0.3 eV, the lowest energy that is looked at, so no onset is given. A clear window, in which it stays under 1 just above the plasmon, is looked for only where the plasmon lies under 5 eV.", "The absorption of a small sphere of it in water has no strong, clear peak between 0.5 and 5 eV, but rises to 52 μm² per μm³ by 5 eV. The sphere's plasmon needs ε₁ near −3.5 and a small ε₂.", "From 2.57 eV to 3.02 eV, ε₁ is negative for one polarisation and positive for another, and that is the widest of several such stretches. But to count as hyperbolic it has to be larger in size than ε₂ in both, and no such range is 0.05 eV wide. Within that stretch it comes nearest at 2.64 eV, where ε is −1.8 + 24i across c and 1.6 + 22i along c."]}, "run_times": {"this_property": ["r²SCAN single point with independent-particle optics (8 atoms, 432 k-points, 131 bands, k·p interpolation between the k-points): 1.9 min on 4 vCPUs (AMD EPYC)."]}}